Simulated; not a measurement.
{"formula": "Mg6Ga2Al", "space_group": "C2/m", "property": "relaxed structure and formation energy", "method": {"name": "r²SCAN", "program": "dft", "known_error": "On alloys and other crystals with few anions or none in our tests, it missed measured formation enthalpies by 0.05 eV per atom and volumes by 1.5% on average. Its competing phases and elements may have used any of our builds. Put on one zero, their energies agreed within 0.13 meV per atom in nine of ten, but about one magnetic run in fifty ended in another state."}, "notes": ["A learned potential took the relaxation's first steps, and DFT finished it. No distortion of lower symmetry was looked for, except any that an order of spins or orbitals brings, so the crystal may be unstable against one.", "The hull is built from a list of measured and predicted phases of these elements, in the same method. Most of those were relaxed by a learned potential and then loosely by DFT, which in a few left the potential's cell as it was.", "The states at the Fermi level are averaged over about 0.1 eV.", "A label such as Mg1 counts that element's sites, in the structure's order.", "The formation energy is relative to hcp Mg, α-Ga and fcc Al.", "Our list of phases has no other structure of this formula, so none was compared."], "values": {"formation_energy_eV_per_atom": -0.036, "energy_above_hull_meV_per_atom": 77, "cohesive_energy_eV_per_atom": 2.21, "band_gap_eV": 0.0, "states_at_fermi_level_per_eV_per_atom": 0.36, "unenhanced_sommerfeld_coefficient_mJ_per_K2_per_mol_of_atoms": 0.85, "density_g_per_cm3": 2.91, "volume_Å3_per_atom": 19.82, "magnetic_order": "none", "dimensions_of_bonding": 3, "is_polar": false, "nearest_neighbours_Å": {"Mg–Al": 2.93, "Mg–Ga": 2.96, "Mg–Mg": 2.96}, "neighbours": {"Mg1": "1 Al at 2.93 Å, 3 Ga (2 at 2.99 and 1 at 3.05 Å) and 8 Mg at 3.01 to 3.22 Å [cuboctahedron]", "Mg2": "4 Ga (1 at 2.96, 1 at 3.05 and 2 at 3.07 Å), 5 Mg (2 at 2.96, 2 at 3.01 and 1 at 3.10 Å) and 3 Al (2 at 3.01 and 1 at 3.05 Å) [cuboctahedron]", "Mg3": "9 Mg at 3.00 to 3.11 Å and 3 Ga (1 at 3.02 and 2 at 3.04 Å) [cuboctahedron]", "Ga": "10 Mg at 2.96 to 3.07 Å and 2 Al at 3.03 Å [cuboctahedron]", "Al": "8 Mg (2 at 2.93, 4 at 3.01 and 2 at 3.05 Å) and 4 Ga at 3.03 Å [cuboctahedron]"}, "lowest_mixture_of_other_formulas": [{"formula": "Mg5Ga2", "space_group": "Ibam", "share_of_atoms": 0.778, "formation_energy_eV_per_atom": -0.142, "structure_is_from": "the Materials Project"}, {"formula": "Mg3Al2", "space_group": "P4_132", "share_of_atoms": 0.139, "formation_energy_eV_per_atom": -0.018, "structure_is_from": "OQMD"}, {"formula": "MgAl2", "space_group": "P6_3/mmc", "share_of_atoms": 0.083, "formation_energy_eV_per_atom": -0.012, "structure_is_from": "the Materials Project"}], "energy_above_that_mixture_meV_per_atom": 77}, "structure": {"cell": {"a": 9.648, "b": 4.285, "c": 9.069, "beta": 107.96}, "sites": [["Mg", "4i", -0.0036, 0, 0.3215], ["Mg", "4i", 0.332, 0, 0.1034], ["Mg", "4i", 0.3312, 0, 0.4445], ["Ga", "4i", 0.3357, 0, 0.7786], ["Al", "2a", 0, 0, 0]], "relaxed_in": "r²SCAN", "before_relaxation": {"source": "a calculated one from the Alexandria database", "space_group": "C2/m", "cell": {"a": 9.778, "b": 4.225, "c": 9.322, "beta": 107.96}, "sites": [["Mg", "4i", 0.001, 0, 0.3216], ["Mg", "4i", 0.3323, 0, 0.105], ["Mg", "4i", 0.3322, 0, 0.4419], ["Ga", "4i", 0.3345, 0, 0.784], ["Al", "2a", 0, 0, 0]]}}, "notes_on_the_results": {"notes": ["No moments survive from a start with parallel spins."]}, "run_times": {"relaxation_and_ground_state": ["The learned potential PET-MAD, first guess at the structure, which DFT may not use (9 atoms): 10 s on 4 vCPUs (AMD EPYC).", "r²SCAN single point, 2 runs (9 atoms): 8 s (64 k-points, spin-polarised) and 8 s (192 k-points, light settings) on 4 vCPUs (AMD EPYC).", "r²SCAN single point, 2 runs (9 atoms): 7 s (540 k-points) and 7 s (192 k-points, spin-polarised, light settings) on 16 vCPUs (AMD EPYC).", "r²SCAN relaxation, 2 runs (9 atoms): 10 s (240 k-points, 5 steps) and 17 s (540 k-points, 6 steps) on 16 vCPUs (AMD EPYC).", "r²SCAN single point with band energies (9 atoms, 240 k-points, bands at 368 k-points): 9 s on 16 vCPUs (AMD EPYC).", "Together these used 15 vCPU-minutes."]}}